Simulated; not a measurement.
{"formula": "RbNaTeF6", "space_group": "P312", "property": "refractive index and optical absorption", "method": {"name": "r²SCAN by independent particles, moved to HSE06's gap, without excitons, local fields, phonons or spin–orbit coupling", "program": "dft", "known_error": "In our tests on 54 crystals with direct gaps over 1.2 eV, it missed the refractive index measured below the gap by 3% on average, while Abbe numbers were about a quarter too high, and absorption near the edge was often only half the measured."}, "notes": ["If p, d or f levels of Te form a band edge, spin–orbit coupling mixes them, which can shrink the spread between polarisations.", "The onsets rest on HSE06's gap, which is too narrow in such halides, and leave out excitons, which lower a real edge and so take back part of that error. In our tests on five, that gap lay from 1.5 eV under the measured edge of absorption to 0.3 above it.", "The remaining notes are on the crystal's structure and ground state.", "The gap of a halide in r²SCAN is typically 25 to 35% too narrow, by our tests.", "With spin–orbit coupling a gap in r²SCAN is usually too narrow, so it needn't be nearer the real one than the gap without."], "caution": "Some of these results are doubtful; see the notes after them.", "values": {"refractive_index_at_long_wavelengths": 1.51, "electronic_permittivity": 2.28, "refractive_index_at_589_nm": 1.54, "refractive_index_at_589_nm_by_polarisation": {"across c": 1.54, "along c": 1.53}, "birefringence_at_long_wavelengths": 0.01, "birefringence_at_589_nm": 0.009, "abbe_number": 29, "onset_of_direct_absorption_at_1_per_μm_eV": 5.39, "onset_above_band_gap_eV": 0.11, "onset_of_direct_absorption_at_10_per_μm_eV": 5.55, "direct_absorption_at_589_nm_per_μm": 0, "efficiency_of_an_ideal_solar_cell_0.5_μm_thick_by_direct_absorption_percent": 0.0}, "structure": {"cell": {"a": 5.921, "c": 5.852}, "sites": [["Rb", "1a", 0, 0, 0], ["Na", "1d", "1/3", "2/3", 0.5], ["Te", "1f", "2/3", "1/3", 0.5], ["F", "6l", 0.3882, 0.0277, 0.6973]], "relaxed_in": "r²SCAN", "starting_structure": "a calculated one from the Alexandria database"}, "ground_state": {"method": "r²SCAN", "program": "dft", "energy_above_hull_meV_per_atom": 99, "magnetic_order": "none"}, "notes_on_the_results": {"notes": ["Every transition is moved up by 0.87 eV, which makes the least direct gap 5.39 eV, as in HSE06. The band gap in HSE06 is 5.29 eV, and without phonons nothing is absorbed between the two.", "The transition across r²SCAN's least direct gap, at A, is allowed: its Kane energy 2|p|²/m is 1.38 eV, as a mean over polarisations (0.00 across c and 4.1 along c).", "Some polarisation reaches 1 per μm at 5.39 eV, and at 5.68 eV all of them do, a spread of 0.28 eV. By axis, it is first reached at 5.68 eV across c and 5.39 eV along c.", "Up to 12 eV, the mean ε₂, smoothed by 0.1 eV, has peaks of 4.8 at 5.9 eV and 4.3 at 10.1 eV.", "Spin–orbit coupling, which is left out, narrows the least direct gap by 0.15 eV, and may move the onsets by as much."]}, "run_times": {"this_property": ["HSE06 single point with band energies (9 atoms, 4×4×4 k-mesh, bands at 2 k-points): 11 s on 16 vCPUs (AMD EPYC).", "r²SCAN single point with independent-particle optics (9 atoms, 5×5×5 k-mesh, 73 bands, k·p interpolation between the k-points): 15 s on 4 vCPUs (AMD EPYC).", "r²SCAN single point with independent-particle optics (9 atoms, 5×5×5 k-mesh, 1 k-point for the optics, 21 empty bands): 13 s on 4 vCPUs (Intel Xeon).", "Together these used 4.8 vCPU-minutes."]}}